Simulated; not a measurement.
{"series": "Responses to fields and strains: GaN with 12 X on cation sites and 6 Ta on cation sites, in a cell of 48 formula units, stress-free", "what_changes": "the element X", "about": "These values are gathered from the members' own records, and the series may have further members that aren't given here. A pair of members is compared in the methods that have both. The methods disagree on it if two put it in opposite orders, each by more than any stated margin, and it's otherwise too close to tell if one is within that margin. Signs are counted likewise. A percentage is null where the mean size is within the margin. Agreement between methods doesn't show that they're right.", "quantities": [{"quantity": "the wurtzite phase's static permittivity along c", "methods_and_checks": ["DFT, for one domain at 0 K, from structures that the learned potential PET-MAD proposed. Each functional has its own relaxations. Against measurements, the static permittivity of stress-free cells in r²SCAN+rVV10 had errors of +0 to +1% (2 values) in GaN."], "members": [{"member": "Mg", "r²SCAN+rVV10": 11.93, "r²SCAN": 12.03, "PBEsol": 12.83, "LDA": 12.41, "HSE06": 11.79}, {"member": "Ca", "r²SCAN+rVV10": 14.35, "r²SCAN": 14.83, "PBEsol": 14.99, "LDA": 14.34, "HSE06": 14.89}], "agreement": {"margin": 0.05, "all methods": {"on_each_member's_sign": {"agree": 2, "disagree": 0}, "on_each_pair's_order": {"agree": 1, "disagree": 0}}, "r²SCAN against r²SCAN+rVV10": {"on_each_member's_sign": {"agree": 2, "disagree": 0}, "on_each_pair's_order": {"agree": 1, "disagree": 0}, "mean_difference": 0.29, "mean_absolute_difference_as_percent_of_the_mean_size": 2.2, "mean_absolute_difference_in_changes_between_members_as_percent_of_their_mean_size": 15.7}, "PBEsol against r²SCAN+rVV10": {"on_each_member's_sign": {"agree": 2, "disagree": 0}, "on_each_pair's_order": {"agree": 1, "disagree": 0}, "mean_difference": 0.77, "mean_absolute_difference_as_percent_of_the_mean_size": 5.9, "mean_absolute_difference_in_changes_between_members_as_percent_of_their_mean_size": 10.7}, "LDA against r²SCAN+rVV10": {"on_each_member's_sign": {"agree": 2, "disagree": 0}, "on_each_pair's_order": {"agree": 1, "disagree": 0}, "mean_difference": 0.235, "mean_absolute_difference_as_percent_of_the_mean_size": 1.9, "mean_absolute_difference_in_changes_between_members_as_percent_of_their_mean_size": 20.2}, "HSE06 against r²SCAN+rVV10": {"on_each_member's_sign": {"agree": 2, "disagree": 0}, "on_each_pair's_order": {"agree": 1, "disagree": 0}, "mean_difference": 0.2, "mean_absolute_difference_as_percent_of_the_mean_size": 2.6, "mean_absolute_difference_in_changes_between_members_as_percent_of_their_mean_size": 28.1}}}, {"quantity": "the wurtzite phase's e33, in C/m²", "methods_and_checks": ["DFT, for one domain at 0 K, from structures that the learned potential PET-MAD proposed. Each functional has its own relaxations. This quantity wasn't checked against measurements in GaN."], "members": [{"member": "Mg", "r²SCAN+rVV10": 1.26, "r²SCAN": 1.16, "PBEsol": 1.24, "LDA": 1.36, "HSE06": 1.17}, {"member": "Ca", "r²SCAN+rVV10": 0.27, "r²SCAN": 0.06, "PBEsol": 0.43, "LDA": 0.57, "HSE06": 0.02}], "agreement": {"margin": 0.015, "all methods": {"on_each_member's_sign": {"agree": 2, "disagree": 0}, "on_each_pair's_order": {"agree": 1, "disagree": 0}}, "r²SCAN against r²SCAN+rVV10": {"on_each_member's_sign": {"agree": 2, "disagree": 0}, "on_each_pair's_order": {"agree": 1, "disagree": 0}, "mean_difference": -0.155, "mean_absolute_difference_as_percent_of_the_mean_size": 20.3, "mean_absolute_difference_in_changes_between_members_as_percent_of_their_mean_size": 11.1}, "PBEsol against r²SCAN+rVV10": {"on_each_member's_sign": {"agree": 2, "disagree": 0}, "on_each_pair's_order": {"agree": 1, "disagree": 0}, "mean_difference": 0.07, "mean_absolute_difference_as_percent_of_the_mean_size": 11.8, "mean_absolute_difference_in_changes_between_members_as_percent_of_their_mean_size": 18.2}, "LDA against r²SCAN+rVV10": {"on_each_member's_sign": {"agree": 2, "disagree": 0}, "on_each_pair's_order": {"agree": 1, "disagree": 0}, "mean_difference": 0.2, "mean_absolute_difference_as_percent_of_the_mean_size": 26.1, "mean_absolute_difference_in_changes_between_members_as_percent_of_their_mean_size": 20.2}, "HSE06 against r²SCAN+rVV10": {"on_each_member's_sign": {"agree": 2, "disagree": 0}, "on_each_pair's_order": {"agree": 1, "disagree": 0}, "mean_difference": -0.17, "mean_absolute_difference_as_percent_of_the_mean_size": 22.2, "mean_absolute_difference_in_changes_between_members_as_percent_of_their_mean_size": 16.2}}}, {"quantity": "the wurtzite phase's d33 with its plane clamped, in pm/V", "methods_and_checks": ["DFT, for one domain at 0 K, from structures that the learned potential PET-MAD proposed. Each functional has its own relaxations. This quantity wasn't checked against measurements in GaN."], "members": [{"member": "Mg", "r²SCAN+rVV10": 4.8, "r²SCAN": 4.45, "PBEsol": 5.08, "LDA": 5.22, "HSE06": 4.52}, {"member": "Ca", "r²SCAN+rVV10": 1.76, "r²SCAN": 0.41, "PBEsol": 2.76, "LDA": 3.59, "HSE06": 0.12}], "agreement": {"margin": 0.05, "all methods": {"on_each_member's_sign": {"agree": 2, "disagree": 0}, "on_each_pair's_order": {"agree": 1, "disagree": 0}}, "r²SCAN against r²SCAN+rVV10": {"on_each_member's_sign": {"agree": 2, "disagree": 0}, "on_each_pair's_order": {"agree": 1, "disagree": 0}, "mean_difference": -0.85, "mean_absolute_difference_as_percent_of_the_mean_size": 25.9, "mean_absolute_difference_in_changes_between_members_as_percent_of_their_mean_size": 32.9}, "PBEsol against r²SCAN+rVV10": {"on_each_member's_sign": {"agree": 2, "disagree": 0}, "on_each_pair's_order": {"agree": 1, "disagree": 0}, "mean_difference": 0.64, "mean_absolute_difference_as_percent_of_the_mean_size": 19.5, "mean_absolute_difference_in_changes_between_members_as_percent_of_their_mean_size": 23.7}, "LDA against r²SCAN+rVV10": {"on_each_member's_sign": {"agree": 2, "disagree": 0}, "on_each_pair's_order": {"agree": 1, "disagree": 0}, "mean_difference": 1.12, "mean_absolute_difference_as_percent_of_the_mean_size": 34.3, "mean_absolute_difference_in_changes_between_members_as_percent_of_their_mean_size": 46.4}, "HSE06 against r²SCAN+rVV10": {"on_each_member's_sign": {"agree": 2, "disagree": 0}, "on_each_pair's_order": {"agree": 1, "disagree": 0}, "mean_difference": -0.96, "mean_absolute_difference_as_percent_of_the_mean_size": 29.3, "mean_absolute_difference_in_changes_between_members_as_percent_of_their_mean_size": 44.7}}}, {"quantity": "the wurtzite phase's thickness coupling kt², in %", "methods_and_checks": ["DFT, for one domain at 0 K, from structures that the learned potential PET-MAD proposed. Each functional has its own relaxations. This quantity wasn't checked against measurements in GaN."], "members": [{"member": "Mg", "r²SCAN+rVV10": 5.4, "r²SCAN": 4.6, "PBEsol": 5.3, "LDA": 6.1, "HSE06": 4.8}, {"member": "Ca", "r²SCAN+rVV10": 0.4, "r²SCAN": 0.0, "PBEsol": 0.9, "LDA": 1.6, "HSE06": 0.0}], "agreement": {"margin": 0.15, "all methods": {"on_each_member's_sign": {"agree": 1, "disagree": 0, "too_close_to_tell": 1}, "on_each_pair's_order": {"agree": 1, "disagree": 0}}, "r²SCAN against r²SCAN+rVV10": {"on_each_member's_sign": {"agree": 1, "disagree": 0, "too_close_to_tell": 1}, "on_each_pair's_order": {"agree": 1, "disagree": 0}, "mean_difference": -0.6, "mean_absolute_difference_as_percent_of_the_mean_size": 20.7, "mean_absolute_difference_in_changes_between_members_as_percent_of_their_mean_size": 8.0}, "PBEsol against r²SCAN+rVV10": {"on_each_member's_sign": {"agree": 2, "disagree": 0}, "on_each_pair's_order": {"agree": 1, "disagree": 0}, "mean_difference": 0.2, "mean_absolute_difference_as_percent_of_the_mean_size": 10.3, "mean_absolute_difference_in_changes_between_members_as_percent_of_their_mean_size": 12.0}, "LDA against r²SCAN+rVV10": {"on_each_member's_sign": {"agree": 2, "disagree": 0}, "on_each_pair's_order": {"agree": 1, "disagree": 0}, "mean_difference": 0.95, "mean_absolute_difference_as_percent_of_the_mean_size": 32.8, "mean_absolute_difference_in_changes_between_members_as_percent_of_their_mean_size": 10.0}, "HSE06 against r²SCAN+rVV10": {"on_each_member's_sign": {"agree": 1, "disagree": 0, "too_close_to_tell": 1}, "on_each_pair's_order": {"agree": 1, "disagree": 0}, "mean_difference": -0.5, "mean_absolute_difference_as_percent_of_the_mean_size": 17.2, "mean_absolute_difference_in_changes_between_members_as_percent_of_their_mean_size": 4.0}}}, {"quantity": "the wurtzite phase's C33, in GPa", "methods_and_checks": ["DFT, for one domain at 0 K, from structures that the learned potential PET-MAD proposed. Each functional has its own relaxations. Against measurements, the stiffness of stress-free cells in r²SCAN+rVV10 had errors of −2 to +5% (5 values) in GaN."], "members": [{"member": "Mg", "r²SCAN+rVV10": 262.0, "r²SCAN": 260.0, "PBEsol": 245.0, "LDA": 260.0, "HSE06": 260.0}, {"member": "Ca", "r²SCAN+rVV10": 154.0, "r²SCAN": 152.0, "PBEsol": 157.0, "LDA": 160.0, "HSE06": 156.0}], "agreement": {"margin": 1.5, "all methods": {"on_each_member's_sign": {"agree": 2, "disagree": 0}, "on_each_pair's_order": {"agree": 1, "disagree": 0}}, "r²SCAN against r²SCAN+rVV10": {"on_each_member's_sign": {"agree": 2, "disagree": 0}, "on_each_pair's_order": {"agree": 1, "disagree": 0}, "mean_difference": -2.0, "mean_absolute_difference_as_percent_of_the_mean_size": 1.0, "mean_absolute_difference_in_changes_between_members_as_percent_of_their_mean_size": 0.0}, "PBEsol against r²SCAN+rVV10": {"on_each_member's_sign": {"agree": 2, "disagree": 0}, "on_each_pair's_order": {"agree": 1, "disagree": 0}, "mean_difference": -7.0, "mean_absolute_difference_as_percent_of_the_mean_size": 4.8, "mean_absolute_difference_in_changes_between_members_as_percent_of_their_mean_size": 18.5}, "LDA against r²SCAN+rVV10": {"on_each_member's_sign": {"agree": 2, "disagree": 0}, "on_each_pair's_order": {"agree": 1, "disagree": 0}, "mean_difference": 2.0, "mean_absolute_difference_as_percent_of_the_mean_size": 1.9, "mean_absolute_difference_in_changes_between_members_as_percent_of_their_mean_size": 7.4}, "HSE06 against r²SCAN+rVV10": {"on_each_member's_sign": {"agree": 2, "disagree": 0}, "on_each_pair's_order": {"agree": 1, "disagree": 0}, "mean_difference": 0.0, "mean_absolute_difference_as_percent_of_the_mean_size": 1.0, "mean_absolute_difference_in_changes_between_members_as_percent_of_their_mean_size": 3.7}}}]}